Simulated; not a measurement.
{"formula": "InAlSb2", "space_group": "I-42d", "property": "Seebeck coefficient against doping and temperature", "of": {"carriers": "holes"}, "method": {"name": "Boltzmann equation at a constant relaxation time, on HSE06's bands with spin–orbit coupling, as our own script fitted them to its levels and r²SCAN's", "program": "The DFT code and BoltzTraP2 26.3.1", "known_error": "In our tests on 16 doped crystals with gaps under 1 eV in r²SCAN, it missed 66 measured coefficients by 20 μV/K in the median, and nine in ten by under 70."}, "notes": ["BoltzTraP2 interpolated the bands from 233 k-points that symmetry leaves distinct, and misses further points near the edges by about 4 meV.", "Each mass is that of one parabolic band with as many holes and the same conductivity or Seebeck coefficient.", "The values without an axis are for grains of all orientations side by side.", "While one sign of carrier conducts, the coefficient depends on how the relaxation time changes with energy, and not on its length. The second set of values has scattering in proportion to the density of states, which in doped crystals missed measurements by more, nearly always falling short, and sometimes had the wrong sign.", "Doping only moves the Fermi level in the static crystal's bands, which is crude at 10²¹ per cm³. Phonon drag and polarons are left out, and whether the crystal can be so doped or so heated isn't calculated.", "The remaining notes are on the crystal's structure and ground state.", "Without spin–orbit coupling, a narrow gap in r²SCAN+rVV10 of a compound of Sb, Te, Hg or Tl can be too wide as well as too narrow.", "With spin–orbit coupling a gap in r²SCAN+rVV10 is usually too narrow, so it needn't be nearer the real one than the gap without."], "caution": "Some of these results are doubtful; see the notes after them.", "structure": {"cell": {"a": 6.335, "c": 12.634}, "sites": [["In", "4a", 0, 0, 0], ["Al", "4b", 0, 0, 0.5], ["Sb", "8d", 0.271, 0.25, 0.125]], "relaxed_in": "r²SCAN+rVV10", "starting_structure": "a calculated one from the Alexandria database"}, "values": {"net_doping_per_cm3": [1e+18, 1e+19, 1e+20, 1e+21], "seebeck_coefficient_microvolt_per_K": {"300 K": [418, 227, 80, 25], "600 K": [515, 320, 146, 52], "900 K": [575, 380, 197, 78]}, "seebeck_coefficient_with_scattering_by_density_of_states_microvolt_per_K": {"300 K": [356, 173, 44, 2], "600 K": [452, 258, 91, 9], "900 K": [501, 311, 131, 19]}, "seebeck_coefficient_by_axis_microvolt_per_K": {"a": {"300 K": [418, 227, 80, 24], "600 K": [515, 320, 146, 50], "900 K": [575, 380, 196, 77]}, "c": {"300 K": [417, 227, 80, 27], "600 K": [516, 320, 146, 54], "900 K": [576, 381, 198, 81]}}, "conductivity_over_relaxation_time_1e18_per_ohm_m_s": {"300 K": [0.079, 0.78, 7.2, 51], "600 K": [0.073, 0.73, 6.8, 50], "900 K": [0.068, 0.67, 6.4, 49]}, "conductivity_over_relaxation_time_by_axis_1e18_per_ohm_m_s": {"a": {"300 K": [0.078, 0.78, 7.1, 50], "600 K": [0.073, 0.72, 6.8, 50], "900 K": [0.068, 0.67, 6.4, 49]}, "c": {"300 K": [0.079, 0.78, 7.2, 53], "600 K": [0.074, 0.73, 6.9, 52], "900 K": [0.068, 0.68, 6.5, 51]}}, "undoped_seebeck_coefficient_microvolt_per_K": {"600 K": -543, "900 K": -355}, "undoped_seebeck_coefficient_with_scattering_by_density_of_states_microvolt_per_K": {"600 K": -904, "900 K": -544}, "undoped_seebeck_coefficient_by_axis_microvolt_per_K": {"a": {"600 K": -558, "900 K": -376}, "c": {"600 K": -512, "900 K": -311}}, "undoped_conductivity_over_relaxation_time_1e18_per_ohm_m_s": {"600 K": 4.8e-05, "900 K": 0.0047}, "undoped_conductivity_over_relaxation_time_by_axis_1e18_per_ohm_m_s": {"a": {"600 K": 4.9e-05, "900 K": 0.0048}, "c": {"600 K": 4.6e-05, "900 K": 0.0044}}, "undoped_carriers_of_each_sign_per_cm3": {"600 K": 180000000000000.0, "900 K": 2.1e+16}, "fermi_level_below_the_valence_band_top_eV": {"300 K": [-0.06, 0.01, 0.13, 0.47], "600 K": [-0.17, -0.05, 0.11, 0.46], "900 K": [-0.32, -0.14, 0.07, 0.45]}, "conductivity_mass_in_electron_masses": {"300 K": [0.36, 0.36, 0.39, 0.55], "600 K": [0.39, 0.39, 0.41, 0.56], "900 K": [0.42, 0.42, 0.44, 0.57]}, "seebeck_mass_in_electron_masses": {"300 K": [0.56, 0.56, 0.6, 0.84], "600 K": [0.59, 0.6, 0.63, 0.87], "900 K": [0.64, 0.64, 0.67, 0.9]}, "highest_power_factor_over_relaxation_time_1e10_W_per_m_K2_s": {"300 K": 5.0, "600 K": 15, "900 K": 30}, "doping_at_that_power_factor_per_cm3": {"300 K": 4e+19, "600 K": 2e+20, "900 K": 1e+21}, "seebeck_coefficient_at_that_power_factor_microvolt_per_K": {"300 K": 126, "600 K": 119, "900 K": 78}, "with_a_coefficient_of_at_least_100_microvolt_per_K": {"highest_power_factor_over_relaxation_time_1e10_W_per_m_K2_s": {"900 K": 29}, "doping_at_that_power_factor_per_cm3": {"900 K": 5e+20}, "seebeck_coefficient_at_that_power_factor_microvolt_per_K": {"900 K": 101}}, "gap_of_these_bands_eV": 1.15}, "ground_state": {"method": "r²SCAN+rVV10", "program": "dft", "energy_above_hull_meV_per_atom": 0, "magnetic_order": "none"}, "notes_on_the_results": {"notes": ["The bands are r²SCAN's, corrected by a fit to HSE06's own levels at 46 k-points. Near the edges the fit misses a point that is left out of it by about 5 meV, on average.", "The bands have a gap of 1.15 eV, against a gap of 0.90 eV in r²SCAN with spin–orbit coupling.", "Within 0.3 eV of their top, the valence bands have maxima at Γ (one valley, shared by 2 bands).", "The undoped values hang on the gap, and the coefficient above all on the assumption that electrons and holes have the same relaxation time. At 600 and 900 K they hold only for a perfect crystal, since a real one's defects can outnumber so few carriers. At 600 K the coefficient can be tens of μV/K off, since the sums count no state over 18 kT from the Fermi level. At 300 K the gap is too wide for the sums to give them.", "The highest power factor is sought among the dopings of 10¹⁷ to 10²¹ per cm³ that give the coefficient the carriers' own sign, and leave the Fermi level within 0.5 eV of the gap. At 900 K it is still rising at one of those limits. At 900 K its coefficient is under 100 μV/K in size, so the carriers' own conduction of heat would leave a poor thermoelectric."]}, "run_times": {"this_property": ["r²SCAN single point, 2 runs (8 atoms): 6 s (36 k-points) and 11 s (147 k-points) on 4 vCPUs (AMD EPYC).", "r²SCAN single point with band energies, 2 runs (8 atoms, 36 k-points): 6 s (bands at 7 k-points) and 11 s (bands at 39 k-points) on 4 vCPUs (AMD EPYC).", "r²SCAN+SOC single point with band energies, 4 runs (8 atoms, 36 k-points): from 12 s (bands at 20 k-points) to 38 s (bands at 114 k-points) on 16 vCPUs (AMD EPYC), summing to 1.7 min.", "r²SCAN+SOC single point with band energies (8 atoms, 36 k-points, bands at 5 k-points): 21 s on 4 vCPUs (AMD EPYC).", "Gaussian-process model of a hybrid's correction to the bands, 3 runs: 1 to 2 s each on 4 vCPUs (AMD EPYC), summing to 5 s.", "HSE06+SOC single point with band energies, 2 runs (8 atoms, 16 k-points, light settings): 2.9 min (bands at 18 k-points) and 3.5 min (bands at 23 k-points) on 16 vCPUs (AMD EPYC).", "BoltzTraP2, band interpolation and Boltzmann transport (8 atoms, 18 bands, 233 irreducible k-points): 11 s on 4 vCPUs (AMD EPYC).", "BoltzTraP2, band interpolation and search for valleys (8 atoms, 18 bands, 233 irreducible k-points): 8 s on 4 vCPUs (AMD EPYC).", "Together these used 2.2 vCPU-hours."]}}